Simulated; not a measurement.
{"step": "H2O* → OH* + H*", "face": "Ti₅Si₃(0001)", "about": "Part of a network of reactions for the thermal atomic layer deposition of Ti5Si3 on itself. The slab was cut from the crystal at rev-vdW-DF2's lattice (a = 7.444, c = 5.105 Å), and is 7.7 Å thick, with its lowest 53% of atoms held and Si and Ti outermost. In rev-vdW-DF2 it had the lowest surface energy of 13 endings of 3 low-index faces that aren't polar, each in its smallest cell, at chemical potentials midway between those of the film's equilibria with its two neighbouring solids. It's a magnet in rev-vdW-DF2, with up to 0.3 μB on an atom, and the learned potentials that proposed its structures take no spin. In rev-vdW-DF2's tests of this slab with Cl, CO and an adatom, a finer k-mesh than the energies' moved an energy of adsorption by up to 0.005 eV (0.2%), and more held layers by 0.08 eV (3.8%), where the percentages are of those energies' mean size. The moments lie in the slab's held underside, and the calculated crystal has none. They vary by a few μB a cell with the method and the k-mesh, at little cost in energy. r²SCAN+rVV10 would make the clean slab a stronger magnet, and 10 meV an atom lower than without spin, but that state isn't used.", "method": "Plane-wave PAW DFT in our DFT code. rev-vdW-DF2 made the structures and vibrations, from starts that learned potentials proposed, and r²SCAN+rVV10, optB88-vdW and RPBE are single points on those structures. optB88-vdW is close kin to rev-vdW-DF2, so their agreement shows little, and RPBE has no dispersion, so it binds large fragments too weakly. A star marks what is adsorbed. Each fragment is alone in its cell on a clean face, where a film that grows is crowded and rough. Energies are electronic, with no zero-point energy unless they say so. The slab is Ti54Si36, with its lowest 48 atoms held, in a cell of 1.44 nm² by 22.5 Å, with a dipole correction. Its k-mesh is 2×2 shifted for structures and 3×3 shifted for energies, which are extrapolated from a Gaussian smearing of 0.2 eV. Each energy had a search for lower electronic states. rev-vdW-DF2's also tested for a magnet, and the other methods have spin only where it found one. Wavenumbers are with the slab held still, so by the reduced mass the stretch of a bond to one of its atoms is too low, by up to about half where that atom is much the lighter. Reactants and products are each at their lowest found, and apart, from runs that aren't among those timed here. Free molecules and solids were relaxed in rev-vdW-DF2 too, in cells and meshes of their own, and each method has one cutoff for them and the slab. Atoms count as bonded within 1.22 times the sum of their covalent radii plus 0.1 Å, and hollows of different stacking aren't told apart.", "search": "The learned potential PET-MAD began 18 scans and 40 guesses with the bonds half made, and refined the lowest, which it also tried at 24 other places. Another learned potential climbed from 32 copies of the lowest tops. DFT tried 4 of the lowest paths, and a lower one may exist. Moves between sites and conformers are taken to be faster than the step. One calculator jumped between all these structures, which is the likely cause of any warning on its trajectory's energy.", "known_errors": ["Against 15 barriers of small molecules on Ru, Rh, Ir and NiAl, derived from measurements (three are those of functionals that match molecular beams, one of them RPBE), the mean absolute error was 0.41 eV (46% of the mean size) in rev-vdW-DF2, 0.50 (55%) in r²SCAN+rVV10, 0.35 (39%) in optB88-vdW and 0.16 (18%) in RPBE. On average rev-vdW-DF2 put the 7 from the gas 0.56 eV (77%) too low, the 5 splittings on the surface 0.29 eV (31%) too low and the 3 recombinations 0.28 eV (22%) too high. In rev-vdW-DF2, 29 differences between them of over 0.2 eV (0.87 on average) were 58% off, and 86% had the right sign. So rev-vdW-DF2 missed our pass mark (0.2 eV and 25%, with differences under 50% off and 85% right in sign). RPBE met it. Trends between faces are barely tested. No measured case had a halogen, a precursor or a large ligand, or was on Mo or a silicide.", "A random 162 steps were searched again on PET-MAD alone, about three times as hard and from another seed. In rev-vdW-DF2 its top was over 0.1 eV lower (about 14% of a typical barrier) in 24, and that much higher in 11. Only 10 of the lower ones were converged saddles that lead to the products, and those were at most 0.5 eV lower.", "As a test of the program alone, VASP made r²SCAN+rVV10 single points on the same structures for 1099 steps of smaller fragments without spin. Its barriers differed from our DFT code's by a mean 0.004 eV (0.6% of their mean size), and by at most 0.03."], "outcome": "The top is a saddle that was converged on DFT's forces, with a negative curvature along its mode. DFT relaxations from its two sides gave the structures before and after it. Those could stop at 0.05 eV/Å, so either may be a shelf and no true minimum.", "top_above_the_reactants_eV": {"rev-vdW-DF2": 0.24, "r²SCAN+rVV10": 0.29, "optB88-vdW": 0.26, "RPBE": 0.44, "range": "0.20 eV, 65% of their mean size (0.05 eV without RPBE)"}, "top_above_the_free_molecule_eV": {"rev-vdW-DF2": -0.66, "r²SCAN+rVV10": -0.74, "optB88-vdW": -0.65, "RPBE": -0.08, "range": "0.66 eV, 124% of their mean size (0.09 eV without RPBE)", "signs": "agree"}, "reaction_energy_eV": {"rev-vdW-DF2": -2.82, "r²SCAN+rVV10": -2.92, "optB88-vdW": -2.83, "RPBE": -2.42, "range": "0.50 eV, 18% of their mean size (0.10 eV without RPBE)", "signs": "agree"}, "rates": {"about": "By transition-state theory, at kT/h over the highest in free energy of the top and the two sides, with no tunnelling, diffusion or count of equivalent paths. Where two fragments meet, a constant is per site, and is to be multiplied by both coverages. The adsorbate's atoms vibrate harmonically on a rigid slab, with imaginary modes and those under 50 cm⁻¹ raised to that, which understates the entropy of what is loosely bound.", "°C": [200, 300, 400], "forward": {"rev-vdW-DF2_zero_point_change_to_the_top_eV": -0.11, "rev-vdW-DF2_prefactor_over_the_top_at_300_°C_per_s": "1.9e+12", "log10_rate_constant_per_s": {"rev-vdW-DF2": [10.8, 11.1, 11.3], "r²SCAN+rVV10": [10.3, 10.7, 10.9], "optB88-vdW": [10.7, 11.0, 11.2], "RPBE": [8.8, 9.4, 9.8], "range": [2.0, 1.7, 1.5], "range_without_RPBE": [0.5, 0.4, 0.4]}}, "backward": {"rev-vdW-DF2_zero_point_change_to_the_top_eV": -0.01, "rev-vdW-DF2_prefactor_over_the_top_at_300_°C_per_s": "4.4e+13", "log10_rate_constant_per_s": {"rev-vdW-DF2": [-19.0, -13.2, -9.1], "r²SCAN+rVV10": [-20.6, -14.6, -10.3], "optB88-vdW": [-19.2, -13.4, -9.3], "RPBE": [-16.8, -11.4, -7.6], "range": [3.8, 3.2, 2.7], "range_without_RPBE": [1.6, 1.4, 1.2]}}, "from_the_gas": {"about": "Of an ideal gas that is trapped at every collision, and then either leaves or takes this step, on 15 sites a nm².", "collisions_per_site_and_s_at_10_Pa": [19000.0, 17000.0, 16000.0], "log10_chance_per_collision": {"rev-vdW-DF2": [0.0, 0.0, 0.0], "r²SCAN+rVV10": [0.0, 0.0, 0.0], "optB88-vdW": [0.0, 0.0, 0.0], "RPBE": [-1.7, -1.8, -1.9], "range": [1.7, 1.8, 1.9], "range_without_RPBE": [0.0, 0.0, 0.0]}}}, "in_rev-vdW-DF2": {"apart": {"H2O*": "O to 1 Ti", "H*": "H to 3 Ti", "OH*": "O to 3 Ti"}, "along_the_path": {"before": {"eV_against_the_top_on_the_structures_mesh": -0.08, "parting_O1–H3_Å": 0.99, "bonded": "O to 2 Ti"}, "top": {"eV_against_the_top_on_the_structures_mesh": 0.0, "parting_O1–H3_Å": 1.05, "bonded": "O to 2 Ti"}, "after": {"eV_against_the_top_on_the_structures_mesh": -1.65, "parting_O1–H3_Å": 2.23, "bonded": "O to 3 Ti; H to 1 Si"}}, "at_the_top": {"bonds_to_the_slab_Å": {"O1–Ti(s)": [2.37, 2.38]}, "own_bonds_Å": {"O1–H2": 0.98, "O1–H3": 1.05}, "bader_charge_e": -0.21, "bader_charges_e": {"O1": -1.26, "H2": 0.58, "H3": 0.47}, "work_function_eV": {"clean": 4.54, "with_it": 4.13}, "d_band_centre_of_the_bonded_atoms_when_clean_eV": 0.95, "moment_of_the_cell_μB": {"clean": 2.07, "with_it": 1.75}, "largest_move_of_a_slab_atom_Å": 0.07, "wavenumbers_cm-1": "166i 89 207 289 414 622 1164 2322 3506", "structure_Å": "O1 0.00 0.00 1.42; H2 0.41 0.23 2.27; H3 -0.91 -0.51 1.51; Ti(s) 0.28 -1.72 -0.19; Ti(s) -1.36 1.11 -0.19"}}, "notes": ["No barrier was sought between the gas and its adsorbed state."], "doubts": ["Some of these results are doubtful; see the notes after them."], "notes_on_the_results": {"doubts": ["H2O* has no spin in r²SCAN+rVV10, which would make the slab a stronger magnet. Its energy includes rev-vdW-DF2's change with spin less the clean slab's, of -0.01 eV.", "H2O* had the program's warning on its electronic state: unconfirmed state.", "H* has no spin in r²SCAN+rVV10, which would make the slab a stronger magnet. Its energy includes rev-vdW-DF2's change with spin less the clean slab's, of -0.03 eV.", "H* had the program's warning on its electronic state: changed order, unconfirmed state.", "OH* has no spin in r²SCAN+rVV10, which would make the slab a stronger magnet. Its energy includes rev-vdW-DF2's change with spin less the clean slab's, of -0.04 eV.", "OH* had the program's warning on its electronic state: unconfirmed state.", "The top has no spin in r²SCAN+rVV10, which would make the slab a stronger magnet. Its energy includes rev-vdW-DF2's change with spin less the clean slab's, of -0.03 eV.", "The top had the program's warning on its electronic state: unconfirmed state."]}, "run_times": ["a search for a fragment's poses with the learned potential PET-MAD (93 atoms): 292 s on 16 vCPUs (AMD EPYC).", "a search for a step's saddles with the learned potential PET-MAD (93 atoms): 1,775 s on 16 vCPUs (Intel Xeon).", "rev-vdW-DF2 search for a saddle and its ends in our DFT code, with the learned potential PET-MAD choosing the steps, 2 runs (93 atoms): 1,352 to 1,579 s each on 16 vCPUs (AMD EPYC).", "rev-vdW-DF2 relaxation of a slab in our DFT code (90 atoms): 360 s on 16 vCPUs (AMD EPYC).", "rev-vdW-DF2 single point on a slab in our DFT code, with a search for lower electronic states, 5 runs (90 to 93 atoms): 85 to 2,087 s each on 16 vCPUs (AMD EPYC, Intel Xeon).", "r²SCAN+rVV10 single point on a slab in our DFT code, with a search for lower electronic states, 2 runs (90 to 93 atoms): 187 to 211 s each on 16 vCPUs (AMD EPYC).", "optB88-vdW single point on a slab in our DFT code, with a search for lower electronic states, 2 runs (90 to 93 atoms): 1,603 to 2,144 s each on 16 vCPUs (Intel Xeon).", "RPBE single point on a slab in our DFT code, with a search for lower electronic states, 2 runs (90 to 93 atoms): 799 to 2,629 s each on 16 vCPUs (AMD EPYC, Intel Xeon).", "searches for saddles and their ends with a learned potential, and not DFT (93 atoms): 38 s on one shared H100.", "rev-vdW-DF2 force constants of an adsorbate by finite differences in our DFT code (93 atoms): 1,344 s on 16 vCPUs (Intel Xeon)."]}